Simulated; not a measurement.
{"series": "Y on Ga in InGaZnO₄", "what_changes": "the dopant's concentration, and with it the shape of its ordered array", "about": "These values are gathered from the members' own records, and the series may have further members that aren't given here. A pair of members is compared in the methods that have both. The methods disagree on it if two put it in opposite orders, each by more than any stated margin, and it's otherwise too close to tell if one is within that margin. Signs are counted likewise. A percentage is null where the mean size is within the margin. Agreement between methods doesn't show that they're right.", "quantities": [{"quantity": "free electrons for each dopant, with holes negative", "methods_and_checks": ["Plane-wave PAW calculations in VASP 6.6.1 (our patched build) of ordered supercells with the undoped lattice, on r²SCAN's structures (with rVV10 in a layered host), with no spin–orbit coupling. Our own script unfolds their bands onto the host's."], "members": [{"member": "6.25% of the Ga sites (7.7×10²⁰ cm⁻³)", "r²SCAN": 0.0, "TASK": 0.0, "LAK": 0.0}, {"member": "11.1% of the Ga sites (1.4×10²¹ cm⁻³)", "HSE06": 0.0, "r²SCAN": 0.0, "TASK": 0.0, "LAK": 0.0}, {"member": "25% of the Ga sites (3.1×10²¹ cm⁻³)", "HSE06": 0.0, "r²SCAN": 0.0, "TASK": 0.0, "LAK": 0.0}], "agreement": {"margin": 0.15, "all methods": {"on_each_member's_sign": {"agree": 0, "disagree": 0, "too_close_to_tell": 3}, "on_each_pair's_order": {"agree": 0, "disagree": 0, "too_close_to_tell": 3}}, "TASK against r²SCAN": {"on_each_member's_sign": {"agree": 0, "disagree": 0, "too_close_to_tell": 3}, "on_each_pair's_order": {"agree": 0, "disagree": 0, "too_close_to_tell": 3}, "mean_difference": 0.0, "mean_absolute_difference_as_percent_of_the_mean_size": null, "mean_absolute_difference_in_changes_between_members_as_percent_of_their_mean_size": null}, "LAK against r²SCAN": {"on_each_member's_sign": {"agree": 0, "disagree": 0, "too_close_to_tell": 3}, "on_each_pair's_order": {"agree": 0, "disagree": 0, "too_close_to_tell": 3}, "mean_difference": 0.0, "mean_absolute_difference_as_percent_of_the_mean_size": null, "mean_absolute_difference_in_changes_between_members_as_percent_of_their_mean_size": null}, "HSE06 against r²SCAN": {"on_each_member's_sign": {"agree": 0, "disagree": 0, "too_close_to_tell": 2}, "on_each_pair's_order": {"agree": 0, "disagree": 0, "too_close_to_tell": 1}, "mean_difference": 0.0, "mean_absolute_difference_as_percent_of_the_mean_size": null, "mean_absolute_difference_in_changes_between_members_as_percent_of_their_mean_size": null}}}, {"quantity": "the gap between the cell's own filled and empty bands, at the undoped lattice, in eV", "methods_and_checks": ["Plane-wave PAW calculations in VASP 6.6.1 (our patched build) of ordered supercells with the undoped lattice, on r²SCAN's structures (with rVV10 in a layered host), with no spin–orbit coupling. Our own script unfolds their bands onto the host's. It's over the k-points that were run, and counts the dopant's own bands. It's negative where they overlap, and isn't given where the carriers are clearly free or a band is partly filled. "], "members": [{"member": "6.25% of the Ga sites (7.7×10²⁰ cm⁻³)", "r²SCAN": 1.816, "TASK": 2.741, "LAK": 2.049}, {"member": "11.1% of the Ga sites (1.4×10²¹ cm⁻³)", "HSE06": 3.099, "r²SCAN": 1.862, "TASK": 2.791, "LAK": 2.094}, {"member": "25% of the Ga sites (3.1×10²¹ cm⁻³)", "HSE06": 3.16, "r²SCAN": 1.93, "TASK": 2.868, "LAK": 2.163}], "agreement": {"margin": 0.01, "all methods": {"on_each_member's_sign": {"agree": 3, "disagree": 0}, "on_each_pair's_order": {"agree": 3, "disagree": 0}}, "TASK against r²SCAN": {"on_each_member's_sign": {"agree": 3, "disagree": 0}, "on_each_pair's_order": {"agree": 3, "disagree": 0}, "mean_difference": 0.931, "mean_absolute_difference_as_percent_of_the_mean_size": 49.8, "mean_absolute_difference_in_changes_between_members_as_percent_of_their_mean_size": 11.4}, "LAK against r²SCAN": {"on_each_member's_sign": {"agree": 3, "disagree": 0}, "on_each_pair's_order": {"agree": 3, "disagree": 0}, "mean_difference": 0.233, "mean_absolute_difference_as_percent_of_the_mean_size": 12.4, "mean_absolute_difference_in_changes_between_members_as_percent_of_their_mean_size": 0.9}, "HSE06 against r²SCAN": {"on_each_member's_sign": {"agree": 2, "disagree": 0}, "on_each_pair's_order": {"agree": 1, "disagree": 0}, "mean_difference": 1.23, "mean_absolute_difference_as_percent_of_the_mean_size": 65.1, "mean_absolute_difference_in_changes_between_members_as_percent_of_their_mean_size": 10.3}}}, {"quantity": "the change in the gap between the host's band edges, at the undoped lattice, in eV", "methods_and_checks": ["Plane-wave PAW calculations in VASP 6.6.1 (our patched build) of ordered supercells with the undoped lattice, on r²SCAN's structures (with rVV10 in a layered host), with no spin–orbit coupling. Our own script unfolds their bands onto the host's. None of these functionals has the carriers' dynamical screening, which narrows a real doped crystal's gap, and only the hybrid has part of their exchange. The gap's narrowing by carriers missed our check: for Si in β-Ga₂O₃ and Zn in GaAs, HSE06 gave only about 12% of that inferred from measurements, and the meta-GGAs about 5%. For 11 isovalent dopants in tetrahedral hosts and In₂O₃, HSE06's change of gap, with the lattice free, always had the measured sign, and a median error of 0.02 eV, or 18% (15 to 34% in the meta-GGAs). It missed our check on the differences between one host's dopants. The array's shape matters. For 147 dopants in two shapes of cell, scaled to one concentration, r²SCAN's change of gap differed by a median of 0.012 eV (28% of it), and for one in ten by over 0.04 eV, or more than its own size. The edges are the host's own, at 0.33 of the way from Γ to Z and at Γ, and each is the mean of any states that the dopant splits, at one k-point of the cell. Its own states, a split-off one or another valley may lie further into the gap."], "members": [{"member": "6.25% of the Ga sites (7.7×10²⁰ cm⁻³)", "r²SCAN": 0.071, "TASK": 0.069, "LAK": 0.07}, {"member": "11.1% of the Ga sites (1.4×10²¹ cm⁻³)", "HSE06": 0.104, "r²SCAN": 0.114, "TASK": 0.12, "LAK": 0.113}, {"member": "25% of the Ga sites (3.1×10²¹ cm⁻³)", "HSE06": 0.165, "r²SCAN": 0.182, "TASK": 0.2, "LAK": 0.182}], "agreement": {"margin": 0.01, "all methods": {"on_each_member's_sign": {"agree": 3, "disagree": 0}, "on_each_pair's_order": {"agree": 3, "disagree": 0}}, "TASK against r²SCAN": {"on_each_member's_sign": {"agree": 3, "disagree": 0}, "on_each_pair's_order": {"agree": 3, "disagree": 0}, "mean_difference": 0.00733, "mean_absolute_difference_as_percent_of_the_mean_size": 7.1, "mean_absolute_difference_in_changes_between_members_as_percent_of_their_mean_size": 18.0}, "LAK against r²SCAN": {"on_each_member's_sign": {"agree": 3, "disagree": 0}, "on_each_pair's_order": {"agree": 3, "disagree": 0}, "mean_difference": -0.000667, "mean_absolute_difference_as_percent_of_the_mean_size": 0.5, "mean_absolute_difference_in_changes_between_members_as_percent_of_their_mean_size": 0.9}, "HSE06 against r²SCAN": {"on_each_member's_sign": {"agree": 2, "disagree": 0}, "on_each_pair's_order": {"agree": 1, "disagree": 0}, "mean_difference": -0.0135, "mean_absolute_difference_as_percent_of_the_mean_size": 9.1, "mean_absolute_difference_in_changes_between_members_as_percent_of_their_mean_size": 10.3}}}, {"quantity": "the change in the gap once the lattice is free, in eV", "methods_and_checks": ["Plane-wave PAW calculations in VASP 6.6.1 (our patched build) of ordered supercells with the undoped lattice, on r²SCAN's structures (with rVV10 in a layered host), with no spin–orbit coupling. Our own script unfolds their bands onto the host's. None of these functionals has the carriers' dynamical screening, which narrows a real doped crystal's gap, and only the hybrid has part of their exchange. The gap's narrowing by carriers missed our check: for Si in β-Ga₂O₃ and Zn in GaAs, HSE06 gave only about 12% of that inferred from measurements, and the meta-GGAs about 5%. For 11 isovalent dopants in tetrahedral hosts and In₂O₃, HSE06's change of gap, with the lattice free, always had the measured sign, and a median error of 0.02 eV, or 18% (15 to 34% in the meta-GGAs). It missed our check on the differences between one host's dopants. The array's shape matters. For 147 dopants in two shapes of cell, scaled to one concentration, r²SCAN's change of gap differed by a median of 0.012 eV (28% of it), and for one in ten by over 0.04 eV, or more than its own size. The edges are the host's own, at 0.33 of the way from Γ to Z and at Γ, and each is the mean of any states that the dopant splits, at one k-point of the cell. Its own states, a split-off one or another valley may lie further into the gap. To that is added the undoped host's change of gap, in r²SCAN, under the strain that would free the doped cell."], "members": [{"member": "6.25% of the Ga sites (7.7×10²⁰ cm⁻³)", "r²SCAN": 0.031, "TASK": 0.03, "LAK": 0.031}, {"member": "11.1% of the Ga sites (1.4×10²¹ cm⁻³)", "HSE06": 0.034, "r²SCAN": 0.044, "TASK": 0.05, "LAK": 0.044}, {"member": "25% of the Ga sites (3.1×10²¹ cm⁻³)", "HSE06": 0.009, "r²SCAN": 0.026, "TASK": 0.045, "LAK": 0.027}], "agreement": {"margin": 0.01, "all methods": {"on_each_member's_sign": {"agree": 2, "disagree": 0, "too_close_to_tell": 1}, "on_each_pair's_order": {"agree": 1, "disagree": 0, "too_close_to_tell": 2}}, "TASK against r²SCAN": {"on_each_member's_sign": {"agree": 3, "disagree": 0}, "on_each_pair's_order": {"agree": 1, "disagree": 0, "too_close_to_tell": 2}, "mean_difference": 0.008, "mean_absolute_difference_as_percent_of_the_mean_size": 25.7, "mean_absolute_difference_in_changes_between_members_as_percent_of_their_mean_size": 111.1}, "LAK against r²SCAN": {"on_each_member's_sign": {"agree": 3, "disagree": 0}, "on_each_pair's_order": {"agree": 2, "disagree": 0, "too_close_to_tell": 1}, "mean_difference": 0.000333, "mean_absolute_difference_as_percent_of_the_mean_size": 1.0, "mean_absolute_difference_in_changes_between_members_as_percent_of_their_mean_size": 5.6}, "HSE06 against r²SCAN": {"on_each_member's_sign": {"agree": 1, "disagree": 0, "too_close_to_tell": 1}, "on_each_pair's_order": {"agree": 1, "disagree": 0}, "mean_difference": -0.0135, "mean_absolute_difference_as_percent_of_the_mean_size": 38.6, "mean_absolute_difference_in_changes_between_members_as_percent_of_their_mean_size": 38.9}}}, {"quantity": "the lattice's mean linear strain over the dopants' density, in Å³", "methods_and_checks": ["r²SCAN in VASP 6.6.1 (our patched build): the stress of an ordered supercell, relaxed at the undoped lattice, over the host's stiffness. Against measured lattices, for 17 dopants in Si, Ge, diamond, GaAs, GaSb and two oxides, the median error in the strain over the dopants' density was 0.25 Å³, or 9%, with every sign right, which passed our check. In those oxides, Nb's in SrTiO₃ was 1% too large, and Sn's in In₂O₃ 37% too small. It has no layered host."], "members": [{"member": "6.25% of the Ga sites (7.7×10²⁰ cm⁻³)", "r²SCAN": 4.37}, {"member": "11.1% of the Ga sites (1.4×10²¹ cm⁻³)", "r²SCAN": 4.44}, {"member": "25% of the Ga sites (3.1×10²¹ cm⁻³)", "r²SCAN": 4.61}]}]}